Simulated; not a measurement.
{"formula": "CoSi", "space_group": "P2_13", "property": "relaxed structure and ground state", "method": {"name": "vdW-DF2", "program": "VASP 6.6.1", "in_general": "The crystal is relaxed with density functional theory in VASP, a plane-wave PAW code, using vdW-DF2, a nonlocal van der Waals functional, with spin. DFT starts from a learned potential's guess (PET-MAD or PET-OMat) where that lies near the starting structure, and from the starting structure too where the guess goes far. A few collinear magnetic orders are tried wherever a moment survives, and the relaxation keeps the starting symmetry unless such an order lowers it. All this is at 0 K, for perfectly ordered crystals, without zero-point energy, spin–orbit coupling or a Hubbard U. VASP gives the energies, forces and stresses, and our own optimiser moves the atoms and the cell, with the stress corrected for the finite cutoff."}, "values": {"volume_Å3_per_atom": 11.56, "density_g_per_cm3": 6.25, "formation_energy_eV_per_atom": -0.207, "band_gap_eV": 0.0, "magnetic_order": "none"}, "structure": {"cell": {"a": 4.522}, "sites": [["Co", "4a", 0.1086, 0.1086, 0.1086], ["Si", "4a", 0.4085, 0.4085, 0.4085]], "relaxed_in": "vdW-DF2", "starting_structure": "a measured one from the Crystallography Open Database", "before_relaxation": {"space_group": "P2_13", "cell": {"a": 4.438}, "sites": [["Co", "4a", 0.11, 0.11, 0.11], ["Si", "4a", 0.407, 0.407, 0.407]]}}, "measured": ["Measured at an unlisted temperature: a = 4.438 Å (Boren, Arkiv foer Kemi, Mineralogi och Geologi, A 11, 1, 1933; COD 1010036). Cells that old were often given in kX units, and so may be 0.2% too short. The relaxed volume is 5.8% larger. In the measured cell, the relaxed fractional coordinates put every atom within 0.02 Å of its measured place."], "notes_on_the_results": {"notes": ["Relaxed CoSi: space group P2_13, 8 atoms in the primitive cell, 11.56 Å³ per atom, 6.25 g/cm³", "Neighbours: Co has 7 Si (1 at 2.35, 3 at 2.37 and 3 at 2.51 Å) and 6 Co at 2.78 Å. Si has 7 Co (1 at 2.35, 3 at 2.37 and 3 at 2.51 Å) and 6 Si at 2.80 Å.", "Formation energy: −0.207 eV per atom, from ferromagnetic hcp Co (space group P6_3/mmc) and Si (space group Fd-3m).", "Magnetism: no moments. No lower state came from starting with parallel or opposed spins.", "Band gap (vdW-DF2): none, as the valence and conduction bands overlap, by at least 0.20 eV. The density of states at the Fermi level, averaged over about 0.1 eV, is 0.21 per eV per atom."]}, "run_times": {"this_calculation": ["The learned potential PET-OMat, first guess at the structure, which DFT may not use (8 atoms): 12 s on 4 vCPUs (AMD EPYC).", "VASP, vdW-DF2 single point, 7 runs (8 atoms): from 24 s (256 k-points, light settings) to 96 s (250 k-points, spin-polarised, light settings) on 16 vCPUs, summing to 5.8 min.", "VASP, vdW-DF2 single point, 4 runs (16 atoms, spin-polarised, light settings): from 2.3 min (128 k-points) to 3.5 min (5×5×5 k-mesh) on 32 vCPUs, summing to 12 min.", "The learned potential PET-OMat, finite-difference Hessian to precondition DFT's relaxation (8 atoms): 8 s on 4 vCPUs (AMD EPYC).", "VASP, vdW-DF2 relaxation (8 atoms, 250 k-points, 3 steps): 1.8 min on 16 vCPUs (AMD EPYC).", "VASP, vdW-DF2 single point with band energies (8 atoms, 432 k-points, bands at 363 k-points): 2.6 min on 16 vCPUs (AMD EPYC).", "Together these used 9.0 vCPU-hours."]}}